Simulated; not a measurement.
{"formula": "RbUO3", "space_group": "Pm-3m", "property": "dielectric response", "method": {"name": "r²SCAN+U (U = 1 eV on uranium) finite displacements for the vibrations and the Born charges, by forces and Berry phases, and HSE06 perturbation theory for the electronic permittivity, at 0 K, in its magnetic order", "program": "dft", "known_error": "In our tests of this method on magnetic insulators in which HSE06 gave a value, most of them with a U, the electronic permittivity was typically 5% from the measured one (12 crystals, whose mean errors reached 10%), and the static one typically 7% (15, many measured at room temperature, whose mean errors reached 21%)."}, "notes": ["Perturbation theory here doesn't take r²SCAN with spin, so the electronic permittivity is HSE06's, on the same structure.", "The indices and the reflectance, at normal incidence, hold well below the gap and above the vibrations, and the polarisability is by Clausius and Mossotti's relation.", "Tensors have x along a and y in the plane of a and b, and a Born tensor is that of the atom at its site's listed position, with a row for each direction of the field.", "The listed frequencies are harmonic, at Γ and transverse, with each degenerate set given once. Stability away from Γ wasn't calculated.", "The values leave out spin–orbit coupling.", "The remaining notes are on the crystal's structure and ground state.", "The ground state's moments on uranium are the spins alone, without the orbital moments that spin–orbit coupling brings. The real moments on uranium, and their order, may be quite different, or they may vanish.", "In our tests on UO₂, CeO₂ and CeF₃, the gap in r²SCAN+U was about 1 to 3 eV too narrow (against the measured gaps in Chen and Kaltsoyannis, J. Phys. Chem. C 126, 11426, 2022; Lukens et al., Chemical Science, 2023; and Itoh et al., Journal of Luminescence, 2009).", "With spin–orbit coupling a gap in r²SCAN+U is usually too narrow, so it needn't be nearer the real one than the gap without.", "r²SCAN+U can choose the wrong magnetic order, or give one to a crystal that really has none."], "values": {"static_permittivity": 17.8, "electronic_permittivity": 4.26, "ionic_permittivity": 13.5, "refractive_index": 2.06, "principal_refractive_indices": [2.065, 2.065, 2.065], "birefringence": 0.0, "reflectance_below_the_gap": 0.121, "electronic_polarisability_Å3_per_formula_unit": 10.1, "static_permittivity_tensor": [[17.8, 0, 0], [0, 17.8, 0], [0, 0, 17.8]], "electronic_permittivity_tensor": [[4.26, 0, 0], [0, 4.26, 0], [0, 0, 4.26]], "born_charges_e": [{"site": "Rb", "mean": 1.23}, {"site": "U", "mean": 6.85}, {"site": "O", "mean": -2.69, "tensor": [[-5.86, 0, 0], [0, -1.11, 0], [0, 0, -1.11]]}], "infrared_active_frequencies_cm-1": [113, 246, 400], "permittivity_that_each_adds": [0.54, 5.72, 7.28], "other_optical_frequencies_cm-1": [242], "highest_polar_longitudinal_frequency_cm-1": 705}, "structure": {"cell": {"a": 4.336}, "sites": [["Rb", "1a", 0, 0, 0], ["U", "1b", 0.5, 0.5, 0.5], ["O", "3c", 0, 0.5, 0.5]], "relaxed_in": "r²SCAN+U (U = 1 eV on uranium)", "starting_structure": "a measured one from the Crystallography Open Database"}, "ground_state": {"method": "r²SCAN+U", "program": "dft", "energy_above_hull_meV_per_atom": 0, "magnetic_order": "antiferromagnetic"}, "notes_on_the_results": {"notes": ["Of the 13.5 that the ions add to the mean permittivity, 7.28 comes from the vibration at 400 cm⁻¹ (kinetic energy 97% O) and 5.72 from that at 246 cm⁻¹ (87% O and 13% U). The lowest vibration that adds 0.1 or more is at 113 cm⁻¹ (77% Rb and 21% U), and adds 0.54. The polar vibrations' mean frequency, weighted by what each adds and taken over inverse squares, is 273 cm⁻¹.", "The lowest optical vibration's kinetic energy is 77% Rb and 21% U, and the highest one's 97% O.", "The structure's symmetry forbids piezoelectricity.", "For comparison, the crystal was relaxed again and calculated wholly in PBEsol, with a U of 4 eV on uranium. Its volume there is 0.5% smaller. Its gap on the k-mesh is then 3.15 eV. That gives a mean electronic permittivity of 4.76 and a static one of 18.2, with the lowest vibration at 106 cm⁻¹. That relaxation, and any run in PBEsol with phonons or Berry phases, count in this record's times, but not in its values."]}, "run_times": {"this_property": ["r²SCAN+U finite-difference Γ-point phonons with their ground state (10 atoms, 5×5×5 k-mesh, spin-polarised): 1.8 min on 16 vCPUs (Intel Xeon).", "r²SCAN+U single point with Berry-phase polarisation, 5 runs (10 atoms, 5×5×5 k-mesh, spin-polarised): 40 s to 1.9 min each on 4 vCPUs (Intel Xeon), summing to 6.0 min.", "HSE06 single point (10 atoms, 3×3×3 k-mesh, spin-polarised): 14 s on 16 vCPUs (AMD EPYC).", "HSE06 DFPT permittivity and Born charges with their ground state (10 atoms, 3×3×3 k-mesh, spin-polarised): 95 s on 16 vCPUs (Intel Xeon).", "PBEsol+U single point, 5 runs (10 atoms, spin-polarised): from 5 s (3×3×3 k-mesh, light settings) to 16 s (6×6×6 k-mesh) on 4 vCPUs (AMD EPYC), summing to 41 s.", "PBEsol+U search for the lowest filling of the orbitals, 2 runs (10 atoms, 16 k-points, spin-polarised, light settings): 5 s each on 4 vCPUs (AMD EPYC).", "PBEsol+U relaxation (10 atoms, 4×4×4 k-mesh, spin-polarised, 4 steps): 21 s on 4 vCPUs (AMD EPYC).", "PBEsol+U single point with band energies, 2 runs (10 atoms, 6×6×6 k-mesh, spin-polarised): 12 s (bands at 2 k-points) and 17 s (bands at 32 k-points) on 4 vCPUs (AMD EPYC).", "PBEsol+U DFPT Γ-point phonons, permittivity and Born charges with their ground state (10 atoms, 4×4×4 k-mesh, 4×4×4 k-mesh for the field's response in a reduced basis, 8×8×8 k-mesh for the sum of the electric susceptibility, spin-polarised): 4.2 min on 4 vCPUs (Intel Xeon).", "Together these used 1.8 vCPU-hours."]}}